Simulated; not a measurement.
{"formula": "CrON", "space_group": "C2/m", "property": "magnetic ordering temperature, exchange couplings and magnons", "method": {"name": "r²SCAN fit to collinear orders' energies, with a classical Monte Carlo", "program": "The DFT code and UppASD 6.0.2", "known_error": "On insulators in our tests, it came within a quarter of the measured ordering temperature for 8 of 17, and was mostly too high."}, "notes": ["These values belong to the calculated collinear order, which may well not be the real one, and another order would have others.", "The couplings are from the energies of collinear orders, with the relaxed crystal held. 26 runs were made, in cells of up to 24 atoms. The k-meshes have 96 to 192 points.", "The model leaves out anisotropy, which can hold a collinear order against a small gain.", "The Curie–Weiss temperature is much rougher than an ordering temperature, and can have the wrong sign where couplings compete.", "A coupling's neighbours are the number of such pairs that an atom of its first site has, on average.", "With the same couplings, quantum spins S would have mean-field and Curie–Weiss temperatures (S + 1)/S times as large as these classical ones.", "For Cr, Mn, Fe and Ni, r²SCAN's couplings are about 1.2 to 2.2 times too strong (judging by Alaei et al., arXiv:2504.15764). Classical spins order too low, which partly hides that in the temperature.", "The remaining notes are on the crystal's structure and ground state.", "r²SCAN can choose the wrong magnetic order, or give one to a crystal that really has none."], "caution": "Some of these results are doubtful; see the notes after them.", "values": {"neel_temperature_K": null, "mean_field_temperature_K": null, "curie_weiss_temperature_K": -44, "model_keeps_the_order": false, "magnon_bandwidth_meV": null, "mean_spins_with_what_they_induce_μB": {"Cr": 2.0}, "chief_couplings": [{"pair": "Cr–Cr", "distance_Å": 2.97, "neighbours": 2, "spins": "opposed", "J_meV": -33.0}, {"pair": "Cr–Cr", "distance_Å": 3.15, "neighbours": 2, "spins": "half opposed", "J_meV": 7.4}, {"pair": "Cr–Cr", "distance_Å": 3.57, "neighbours": 4, "spins": "half opposed", "J_meV": 10.5}, {"pair": "Cr–Cr", "distance_Å": 4.39, "neighbours": 1, "spins": "parallel", "J_meV": 3.8}, {"pair": "Cr–Cr", "distance_Å": 4.83, "neighbours": 1, "spins": "parallel", "J_meV": -6.2}]}, "structure": {"cell": {"a": 6.5, "b": 2.97, "c": 5.249, "beta": 83.42}, "sites": [["Cr", "4i", 0.1792, 0, 0.2602], ["O", "4i", 0.1339, 0, 0.6339], ["N", "4i", -0.0942, 0.5, -0.0389]], "relaxed_in": "r²SCAN", "starting_structure": "a calculated one from the Alexandria database"}, "ground_state": {"method": "r²SCAN", "program": "dft", "energy_above_hull_meV_per_atom": 411, "magnetic_order": "antiferromagnetic"}, "notes_on_the_results": {"notes": ["They are fitted to E = −Σ J e·e over pairs of unit vectors, so a positive J favours parallel spins. There are 16 couplings, out to 5.2 Å, which take in those of longer bonds. Of the couplings, 9 are too small to tell from none, and taken as none. The fit has no separate term for 2 bonds within that reach. The fit misses the energies by 2.5 meV per spin, where those energies span 110 meV per spin. So large a misfit could hide weak couplings that matter, so the results are rough. One of the orders lies 8.1 meV per spin below the calculated order.", "All of one atom's couplings add up to: Cr +63.5 meV. In such a sum each counts as positive where it favours this order. In the model, parallel spins lie 37 meV per spin above this order, with the structure held.", "Cooled in UppASD, the model ends in a spiral or canted state, 9.2 meV per spin below this order. That gain is 22.5% of the cooled state's energy. In that state the Cr–Cr pairs at 3.57 Å that are opposed in this order have a mean cosine of +0.10, and the Cr–Cr pairs at 3.57 Å that are parallel in this order have a mean cosine of +0.31.", "In a classical Monte Carlo (UppASD) the cooled state orders at 140 K, against 316 K in mean field. Since that state isn't the collinear order that was calculated, neither of its temperatures is given as a value.", "The remaining notes are on the crystal's structure and ground state.", "Another structure of this formula, one from Alexandria in space group I4/mmm, lies 108 meV per atom below the crystal.", "Without a U, the gap in r²SCAN of a compound with moments on an open d shell can be several times too narrow."]}, "run_times": {"this_property": ["r²SCAN single point, 26 runs (spin-polarised): from 7 s (12 atoms, 192 k-points) to 20 s (24 atoms, 96 k-points) on 16 vCPUs (AMD EPYC), summing to 5.3 min.", "UppASD, classical Heisenberg Monte Carlo temperature scan with the model's ground state (4 spins and 20 couplings per cell, supercells of some thousands of spins): 46 s on 16 vCPUs (AMD EPYC).", "Together these used 98 vCPU-minutes."]}}